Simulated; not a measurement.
{"formula": "Cs2PuCl4F2", "space_group": "C2/m", "property": "effective masses", "method": {"name": "r²SCAN+rVV10 without spin–orbit coupling or phonons, as the bare bands' conductivity masses, averaged over each edge's carriers at 300 K", "program": "The DFT code and BoltzTraP2 26.3.1"}, "notes": ["A carrier's mass is the harmonic mean over directions.", "The distance to the next band is the least at one k-point, among the states within 0.1 eV of the edge.", "A density-of-states mass is that of one band with both spins which would hold as many carriers.", "The moments are held in their order, which a real crystal may have lost at 300 K. Another order, even of nearly the same energy, can halve or double a heavy mass.", "Values are capped at 50 mₑ. A heavier mass is only rough, and the interpolation's noise can make it far too light.", "In reality an actinide's 5f bands are much changed by spin–orbit coupling and by correlation, which are left out, so the figures for any edge that is made of them are only a rough guide.", "Coordinates of k are in the reciprocal axes of the conventional cell.", "The remaining notes are on the crystal's structure and ground state.", "A partly filled 5f shell has several states in r²SCAN, and a calculation can end in one that is up to 0.1 eV per atom above the lowest, with another gap and another ranking of the magnetic orders.", "r²SCAN puts the filled 5f levels of plutonium too high and the empty ones too low, so the real gap may be much wider than r²SCAN's, as it was by 1.5 to 2 eV in our tests of three dioxides.", "With spin–orbit coupling a gap in r²SCAN+rVV10 is usually too narrow, so it needn't be nearer the real one than the gap without.", "r²SCAN+rVV10 can choose the wrong magnetic order, or give one to a crystal that really has none."], "caution": "Some of these results are doubtful; see the notes after them.", "structure": {"cell": {"a": 11.851, "b": 7.609, "c": 5.807, "beta": 99.82}, "sites": [["Cs", "4i", 0.3341, 0, 0.6776], ["Pu", "2a", 0, 0, 0], ["Cl", "8j", 0.099, 0.2537, 0.7983], ["F", "4i", 0.1397, 0, 0.2732]], "relaxed_in": "r²SCAN+rVV10", "starting_structure": "a calculated one, made by putting other elements into a structure from the Materials Project or the Crystallography Open Database and relaxing it with the learned potential PET-OMat"}, "values": {"electron_mass_mₑ": 47, "electron_masses_by_direction_mₑ": {"along b": 18, "at 16° from a": "over 50", "at 16° from the normal to the ab plane": "over 50"}, "electron_density_of_states_mass_mₑ": 16, "effective_density_of_conduction_states_at_300_K_per_cm3": 1.6e+21, "conduction_bottom_at": "zone-boundary point k = (0.5, 0.5, 0)", "distance_to_the_next_conduction_band_of_its_spin_eV": 0.12, "distance_to_the_conduction_bottom_of_the_other_spin_eV": 1.23, "hole_mass_mₑ": 13, "hole_masses_by_direction_mₑ": {"along b": 5.7, "at 4° from the normal to the ab plane": 31, "at 4° from a": "over 50"}, "hole_density_of_states_mass_mₑ": 13, "effective_density_of_valence_states_at_300_K_per_cm3": 1.2e+21, "valence_top_at": "Γ", "distance_to_the_next_valence_band_of_its_spin_eV": 0.0, "distance_to_the_valence_top_of_the_other_spin_eV": 0.91}, "ground_state": {"method": "r²SCAN+rVV10", "program": "dft", "energy_above_hull_meV_per_atom": 38, "magnetic_order": "ferromagnetic", "kind_of_order_is_decided_in_this_method": false}, "notes_on_the_results": {"notes": ["Electrons, whose edge lies at the zone-boundary point k = (0.5, 0.5, 0): 18.2 mₑ along b, 180 at 16° from a and 270 at 16° from the normal to the ab plane, with a harmonic mean of 46.8. Their density-of-states mass, that of one band with both spins which would hold as many carriers as all their valleys do, is 16.1 mₑ. At the edge's own wavevector, the next band of its spin lies 0.21 eV higher. Among the states within 0.1 eV of the edge, that vertical distance falls to about 0.12 eV. The other spin's edge lies about 1.23 eV higher.", "Holes, whose edge lies at Γ: 5.70 mₑ along b, 30.7 at 4° from the normal to the ab plane and 67 at 4° from a, with a harmonic mean of 13.5. Their density-of-states mass, that of one band with both spins which would hold as many carriers as all their valleys do, is 13.1 mₑ. At the edge's own wavevector, the next band of its spin lies 0.04 eV lower. Among the states within 0.1 eV of the edge, that vertical distance falls to zero. The other spin's edge lies about 0.91 eV lower.", "HSE06 puts the valence top at zone-boundary point k = (0, 0, 0.5), so the holes' masses may differ from these.", "The gap of these bands, 1.55 eV, is well under HSE06's, 3.15, so their edges may be other states than the real ones, or have other shapes.", "A check of the slopes at some points suggests that the interpolation makes the holes about 13% too heavy.", "The remaining notes are on the crystal's structure and ground state.", "The ground state's moments on plutonium are the spins alone, without the orbital moments that spin–orbit coupling brings. The real moments on plutonium, and their order, may be quite different, or they may vanish.", "The magnetic order is undecided, since the lowest states are too close to rank with confidence."], "on_the_method": {"known_error": "We have no test on magnets or on bands as narrow as its electrons' and holes', whose masses depend strongly on the functional, and whose real carriers often hop as small polarons."}}, "run_times": {"this_property": ["r²SCAN+rVV10 single point with band energies, 6 runs (9 atoms, 196 k-points, spin-polarised): from 35 s (bands at 67 k-points) to 97 s (bands at 320 k-points) on 16 vCPUs, summing to 7.0 min.", "BoltzTraP2, band interpolation and Boltzmann transport (9 atoms, 7 bands, 590 irreducible k-points): 7 s on 4 vCPUs (AMD EPYC).", "Together these used 1.9 vCPU-hours."]}}